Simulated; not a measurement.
{"formula": "Mg3TiAu12", "space_group": "P4/mmm", "property": "Mössbauer parameters", "of": {"nucleus": "197Au"}, "method": {"name": "r²SCAN", "program": "dft", "known_error": "Those of linear gold(I) were 11 to 38% too small, and those of square-planar gold(III) up to 1.9 mm/s off, most of all where the measured one is near zero. These runs use the DFT code's usual PAW data, as the ground state did."}, "notes": ["The hyperfine field rests on the calculated magnetic order, leaves out its orbital and dipolar parts, which can be as large, and isn't given as a value. It has hardly been tested at this nucleus, and may be several times off.", "Spin–orbit coupling is left out, which can move the gradients at and beside Au. In our tests it moved some heavy elements' by next to nothing, and Bi's in Bi₂Se₃ by over half.", "The gradients are those of the magnetic state, whose order, uneven filling of the orbitals or slight distortion can give a site a gradient or an asymmetry that the structure's symmetry forbids.", "The remaining notes are on the crystal's structure and ground state.", "r²SCAN can give a metal moments that are too large, or that the real one lacks, and can choose the wrong order."], "caution": "Some of these results are doubtful; see the notes after them.", "values": {"sites": {"Au1": {"isomer_shift_mm_per_s": null, "quadrupole_splitting_mm_per_s": -0.95, "Vzz_1e21_V_per_m2": -8.97, "asymmetry": 0, "Vzz_axis": "along c", "contact_hyperfine_field_T": null}, "Au2": {"isomer_shift_mm_per_s": null, "quadrupole_splitting_mm_per_s": 0.05, "contact_hyperfine_field_T": null}, "Au3": {"isomer_shift_mm_per_s": null, "quadrupole_splitting_mm_per_s": -0.81, "Vzz_1e21_V_per_m2": -7.66, "asymmetry": 0, "Vzz_axis": "along c", "contact_hyperfine_field_T": null}, "Au4": {"isomer_shift_mm_per_s": null, "quadrupole_splitting_mm_per_s": -0.89, "Vzz_1e21_V_per_m2": -8.4, "asymmetry": 0.04, "Vzz_axis": "at right angles to c", "contact_hyperfine_field_T": null}, "Au5": {"isomer_shift_mm_per_s": null, "quadrupole_splitting_mm_per_s": -0.68, "Vzz_1e21_V_per_m2": -6.31, "asymmetry": 0.25, "Vzz_axis": "at right angles to c", "contact_hyperfine_field_T": null}}}, "structure": {"cell": {"a": 4.118, "c": 16.371}, "sites": [["Mg", "1a", 0, 0, 0], ["Mg", "2g", 0, 0, 0.2496], ["Ti", "1b", 0, 0, 0.5], ["Au", "1c", 0.5, 0.5, 0], ["Au", "1d", 0.5, 0.5, 0.5], ["Au", "2h", 0.5, 0.5, 0.251], ["Au", "4i", 0, 0.5, 0.125], ["Au", "4i", 0, 0.5, 0.3766]], "relaxed_in": "r²SCAN", "starting_structure": "a calculated one from the Alexandria database"}, "ground_state": {"method": "r²SCAN", "program": "dft", "energy_above_hull_meV_per_atom": 70, "magnetic_order": "antiferromagnetic"}, "notes_on_the_results": {"notes": ["The parameters are for atoms at rest. Velocities are for the γ ray of 77.3 keV. The splitting has the sign of eQVzz, for the ground level's tabulated quadrupole moment Q of +547 mb (Stone, IAEA, INDC(NDS)-0833, 2021). A site's number counts its element's sites in the structure's order.", "At Au1 the isomer shift comes out as +1.17 mm/s.", "At Au1, a coarser mesh of k-points changes the quadrupole splitting by 0.07 mm/s.", "At Au1 the calculation gives a contact hyperfine field of zero.", "At Au2 the isomer shift comes out as +1.64 mm/s.", "At Au2, a coarser mesh of k-points changes the quadrupole splitting by 0.04 mm/s.", "So its gradient, in 10²¹ V/m², isn't given as a value: Vzz = +0.46 along c and η = 0.", "At Au2 the calculation gives a contact hyperfine field of zero.", "At Au3 the isomer shift comes out as +1.22 mm/s.", "At Au3 the calculation gives a contact hyperfine field of zero.", "At Au4 the isomer shift comes out as +1.16 mm/s.", "At Au4, a coarser mesh of k-points changes the quadrupole splitting by 0.08 mm/s.", "At Au4 the calculation gives a contact hyperfine field of zero.", "At Au5 the isomer shift comes out as +1.69 mm/s.", "At Au5, a coarser mesh of k-points changes the quadrupole splitting by 0.06 mm/s.", "At Au5 the calculation gives a contact hyperfine field of zero.", "By Löwdin's projections in the DFT code, Au1's d orbitals hold 9.79 electrons, and dxy + dx²−y² − (dxz + dyz)/2 − dz² is +0.02, with z along the axis of Vzz; Au3's d orbitals hold 9.79 electrons, and dxy + dx²−y² − (dxz + dyz)/2 − dz² is +0.01, with z along the axis of Vzz; Au4's d orbitals hold 9.79 electrons, and dxy + dx²−y² − (dxz + dyz)/2 − dz² is +0.02, with z along the axis of Vzz. These counts move charge from anions to cations, so they compare only between sites with like neighbours, and to about 0.03 electron. A positive imbalance makes Vzz more positive, but uneven p orbitals, which aren't counted, often outweigh it.", "The isomer shift is against a source in Pt, from the density at the nucleus by a straight line that is fitted to the measured shifts of 12 sites. It misses those by nearly a fifth of their range, so the shift isn't given as a value."]}, "run_times": {"this_property": ["r²SCAN single point with electric field gradients (32 atoms, 196 k-points, spin-polarised): 6.7 min on 16 vCPUs (Intel Xeon).", "r²SCAN single point with electric field gradients on a coarser k-mesh as a check (32 atoms, 100 k-points, spin-polarised): 1.7 min on 16 vCPUs (Intel Xeon).", "r²SCAN single point (32 atoms, 384 k-points, spin-polarised): 6.6 min on 16 vCPUs (Intel Xeon).", "Together these used 4.0 vCPU-hours."]}}